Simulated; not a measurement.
{"formula": "VFe2Co", "space_group": "F-43m", "property": "relaxed structure and formation energy", "method": {"name": "r²SCAN", "program": "dft", "known_error": "On magnetic metals in our tests, it missed measured formation enthalpies by 0.08 eV per atom and volumes by 2% on average. Its competing phases and elements may have used any of our builds. Put on one zero, their energies agreed within 0.13 meV per atom in nine of ten, but about one magnetic run in fifty ended in another state."}, "notes": ["A learned potential took the relaxation's first steps, and DFT finished it. No distortion of lower symmetry was looked for, except any that an order of spins or orbitals brings, so the crystal may be unstable against one.", "The hull is built from a list of measured and predicted phases of these elements, in the same method. Most of those were relaxed by a learned potential and then loosely by DFT, which in a few left the potential's cell as it was.", "In our tests the cohesive energies of 22 transition metals missed by 0.4 eV per atom on average, and a compound carries its elements' errors in proportion.", "The states at the Fermi level are averaged over about 0.1 eV.", "A label such as Fe1 counts that element's sites, in the structure's order.", "The formation energy is relative to bcc V, ferromagnetic bcc Fe and ferromagnetic fcc Co (lower in r²SCAN than its usual form).", "Our list of phases has no other structure of this formula, so none was compared.", "r²SCAN puts the magnetic metals Cr, Fe and Co too low in energy beside many of their compounds, so one that has been made can seem unstable, most of all where that element is among its competing phases. In our tests, the formation energies of CoSb, Co₂P, Zr₂Co, HfCo₂, FeGe, FeSi and Cr₃Si lay about 0.1 to 0.2 eV per atom above measured ones, but those of Pt's alloys with Cr or Fe (CrPt₃, FePt, FePt₃ and Fe₃Pt) lay about as far below.", "r²SCAN can give a metal moments that are too large, or that the real one lacks, and can choose the wrong order."], "structure": {"cell": {"a": 5.733}, "sites": [["V", "4a", 0, 0, 0], ["Fe", "4b", 0.5, 0.5, 0.5], ["Fe", "4c", 0.25, 0.25, 0.25], ["Co", "4d", 0.75, 0.75, 0.75]], "relaxed_in": "r²SCAN", "before_relaxation": {"source": "a calculated one from the Open Quantum Materials Database", "space_group": "F-43m", "cell": {"a": 5.682}, "sites": [["V", "4a", 0, 0, 0], ["Fe", "4b", 0.5, 0.5, 0.5], ["Fe", "4c", 0.25, 0.25, 0.25], ["Co", "4d", 0.75, 0.75, 0.75]]}}, "values": {"formation_energy_eV_per_atom": -0.101, "energy_above_hull_meV_per_atom": 70, "cohesive_energy_eV_per_atom": 4.78, "band_gap_eV": 0.0, "states_at_fermi_level_per_eV_per_atom": 0.55, "unenhanced_sommerfeld_coefficient_mJ_per_K2_per_mol_of_atoms": 1.31, "density_g_per_cm3": 7.81, "volume_Å3_per_atom": 11.78, "magnetic_order": "ferrimagnetic", "kind_of_order_is_decided_in_this_method": true, "net_moment_μB_per_formula_unit": 5.75, "dimensions_of_bonding": 3, "is_polar": false, "nearest_neighbours_Å": {"Fe–Fe": 2.48, "V–Co": 2.48, "V–Fe": 2.48}, "neighbours": {"V": "10 Fe (4 at 2.48 and 6 at 2.87 Å) and 4 Co at 2.48 Å", "Fe1": "4 Fe at 2.48 Å, 4 Co at 2.48 Å and 6 V at 2.87 Å", "Fe2": "4 V at 2.48 Å, 4 Fe at 2.48 Å and 6 Co at 2.87 Å", "Co": "4 V at 2.48 Å and 10 Fe (4 at 2.48 and 6 at 2.87 Å)"}, "lowest_mixture_of_other_formulas": [{"formula": "FeCo", "space_group": "Pm-3m", "share_of_atoms": 0.429, "formation_energy_eV_per_atom": -0.219, "structure_is_from": "the Materials Project"}, {"formula": "VFe2", "space_group": "I4/mmm", "share_of_atoms": 0.429, "formation_energy_eV_per_atom": -0.127, "structure_is_by_analogy": true}, {"formula": "V3Co", "space_group": "Pm-3n", "share_of_atoms": 0.143, "formation_energy_eV_per_atom": -0.16, "structure_is_from": "the Materials Project"}], "energy_above_that_mixture_meV_per_atom": 70}, "run_times": {"relaxation_and_ground_state": ["The learned potential PET-OMat, first guess at the structure, which DFT may not use (4 atoms): 7 s on 4 vCPUs (Intel Xeon).", "r²SCAN single point, 4 runs (4 atoms, spin-polarised): from 12 s (6×6×6 k-mesh) to 29 s (864 k-points, light settings) on 4 vCPUs (Intel Xeon), summing to 79 s.", "r²SCAN relaxation (4 atoms, 9×9×9 k-mesh, spin-polarised, 5 steps): 15 s on 4 vCPUs (Intel Xeon).", "r²SCAN relaxation, 3 runs (spin-polarised): from 7 s (4 atoms, 16×16×16 k-mesh, 4 steps) to 12 s (8 atoms, 392 k-points, 7 steps) on 16 vCPUs (AMD EPYC), summing to 30 s.", "r²SCAN single point, 17 runs: from 6 s (4 atoms, 9×9×9 k-mesh, light settings) to 59 s (8 atoms, 432 k-points, spin-polarised, light settings) on 4 vCPUs (Intel Xeon), summing to 5.4 min.", "r²SCAN single point (16 atoms, 216 k-points, spin-polarised, light settings): 11 s on 16 vCPUs (AMD EPYC).", "r²SCAN single point with band energies (4 atoms, 16×16×16 k-mesh, bands at 145 k-points, spin-polarised): 31 s on 4 vCPUs (Intel Xeon).", "Together these used 41 vCPU-minutes."]}}